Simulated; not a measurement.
{"formula": "Ti4O", "space_group": "Pmmm", "property": "electric field gradients and quadrupole couplings", "method": {"name": "r²SCAN", "program": "dft", "known_error": "In our tests on 74 crystals, 83 quadrupole couplings of various elements lay typically 10% from the measured ones, and within 25% four times in five, though small ones can be far off."}, "notes": ["The gradients are for atoms at rest. Vzz is the tensor's principal value of largest size. A coupling is the size of eQVzz/h, for the isotope's tabulated quadrupole moment Q (Stone, IAEA, INDC(NDS)-0833, 2021). A site's number counts its element's sites in the structure's order."], "caution": "Some of these results are doubtful; see the notes after them.", "values": {"sites": {"Ti1": {"Vzz_1e21_V_per_m2": 4.1, "asymmetry": 0.0, "Vzz_axis": "along a (towards a neighbouring O)", "isotope": "49Ti", "quadrupole_coupling_size_MHz": 24.5, "highest_NQR_line_MHz": 5.24}, "Ti2": {"Vzz_1e21_V_per_m2": 4.48, "asymmetry": 0.38, "Vzz_axis": "along a (towards a neighbouring O)", "isotope": "49Ti", "quadrupole_coupling_size_MHz": 26.8, "highest_NQR_line_MHz": 5.65}, "Ti3": {"Vzz_1e21_V_per_m2": 3.8, "asymmetry": 0.16, "Vzz_axis": "along a (towards a neighbouring O)", "isotope": "49Ti", "quadrupole_coupling_size_MHz": 22.7, "highest_NQR_line_MHz": 4.85}, "Ti4": {"Vzz_1e21_V_per_m2": 3.19, "asymmetry": 0.11, "Vzz_axis": "along a", "isotope": "49Ti", "quadrupole_coupling_size_MHz": 19.0, "highest_NQR_line_MHz": 4.07}, "Ti5": {"Vzz_1e21_V_per_m2": -3.17, "asymmetry": 0.45, "Vzz_axis": "towards a neighbouring O", "isotope": "49Ti", "quadrupole_coupling_size_MHz": 18.9, "highest_NQR_line_MHz": 3.97}, "Ti6": {"Vzz_1e21_V_per_m2": 4.54, "asymmetry": 0.5, "Vzz_axis": "along a", "isotope": "49Ti", "quadrupole_coupling_size_MHz": 27.1, "highest_NQR_line_MHz": 5.67}, "O1": {"Vzz_1e21_V_per_m2": 0.79, "asymmetry": 0.99, "isotope": "17O", "quadrupole_coupling_size_MHz": 0.491, "highest_NQR_line_MHz": 0.13}, "O2": {"Vzz_1e21_V_per_m2": 1.51, "asymmetry": 0.27, "isotope": "17O", "quadrupole_coupling_size_MHz": 0.932, "highest_NQR_line_MHz": 0.276}, "O3": {"Vzz_1e21_V_per_m2": 0.97, "asymmetry": 0.98, "isotope": "17O", "quadrupole_coupling_size_MHz": 0.598, "highest_NQR_line_MHz": 0.159}}}, "structure": {"cell": {"a": 4.453, "b": 5.782, "c": 8.222}, "sites": [["Ti", "1a", 0, 0, 0], ["Ti", "1d", 0.5, 0, 0.5], ["Ti", "1e", 0, 0.5, 0], ["Ti", "1h", 0.5, 0.5, 0.5], ["Ti", "4u", 0, 0.2522, 0.3269], ["Ti", "4v", 0.5, 0.2507, 0.175], ["O", "1b", 0.5, 0, 0], ["O", "1c", 0, 0, 0.5], ["O", "1f", 0.5, 0.5, 0]], "relaxed_in": "r²SCAN", "starting_structure": "a calculated one from the Open Quantum Materials Database"}, "ground_state": {"method": "r²SCAN", "program": "dft", "energy_above_hull_meV_per_atom": 16, "magnetic_order": "none"}, "notes_on_the_results": {"notes": ["At O1, O2 and O3, a coarser mesh of k-points may change the gradient by up to a quarter, or by 0.04 × 10²¹ V/m² where it is small.", "Where the asymmetry is near 1, Vzz's sign and axis say little.", "The remaining notes are on the crystal's structure and ground state.", "Another structure of this formula, one built by analogy with a form of Zr₄O, in space group R-3, lies 9 meV per atom below the crystal."]}, "run_times": {"this_property": ["r²SCAN single point with electric field gradients, 2 runs (15 atoms): 12 s (420 k-points) and 20 s (840 k-points) on 16 vCPUs (AMD EPYC)."]}}